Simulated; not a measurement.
{"material": "amorphous Al₀.₇Si₀.₃O₀.₆₆N₀.₆₆ on GaN", "family": "amorphous insulators on GaN and silicon carbide", "design": {"channel": "GaN", "host": "Al", "guest": "Si", "share": 0.3, "nitrogen": 0.5}, "what": "one periodic stack of amorphous Al₀.₇Si₀.₃O₀.₆₆N₀.₆₆ and GaN(0001), with two interfaces", "formula": "Al42Ga120H18N164O42Si18", "method": "Quenched from the melt with the learned potential PET-MAD, and partly relaxed in r²SCAN with the channel's inner planes held. The barriers use this stack's line-up, HSE06 edges for the channel, and dielectric-dependent PBE0 edges for the vibrating glass. The channel is two mirrored halves, whose backs are capped with hydrogen and face each other across a gap.", "check_against_measurements": {"summary": "Barriers for holes were compared with 18 photoemission values from three groups, mostly of simple oxides on GaN. A change of insulator within one group's values was 0.63 eV off, against 1.03 eV for predicting no change, but among the metal oxides alone it was hardly better than predicting no change. Barriers for electrons failed the same check (1.6 eV off, no better than no change), and oxynitrides, the interface's own dipole and the other properties are unchecked.", "properties": {"barrier for holes": {"bar": "missed, with an error in a change of 0.63 eV, where 0.5 was allowed and predicting no change gives 1.03", "least_change_taken_as_resolved": "0.65 eV"}}, "failed": {"barrier for electrons": "an error in a change of 1.63 eV, against a bar of 0.50 and 1.60 for predicting no change"}}, "known_limit": "Against 12 measured cases on GaN and SiC, ten of this method's conduction edges were within about 0.8 eV, as often high as low. MgO's was about 3 eV too low, and that of an oxide of Al and Ti 1.5 eV too high. So a change in the barrier for electrons between insulators was no better than predicting none.", "caveats": ["By our own rule, a cell is partly crystallised if its cations' strongest Bragg peak is over half a perfect crystal's. Glassy ones have 0.15 to 0.4 of it, and some lie between.", "The hybrid's gaps of these glasses can miss those of real films by about 2 eV either way. Silica's is 9.9 eV against a measured 8.9 (Afanas'ev and Stesmans, 2000), and MgO's barriers on GaN are 2.3 eV for holes and 0.1 for electrons, against a measured 1.2 and 2.8 (Supardan and colleagues, 2019)."], "against_photoemission": "This very pair wasn't compared. In the check's Al₂O₃ on GaN, the insulator's conduction edge over the channel's valence edge is 0.13 eV above the median of 3 series of measurements (whose values span 0.8 eV), and the barrier for holes is within 0.1 eV of the median of 2 series of measurements (whose values span 0.8 eV). Nitrogen moves the valence edge, and this design may miss by another amount.", "quench_ps": 13.8, "partly_crystallised": false, "strongest_bragg_peak_of_the_cations": 0.175, "barriers_ev": {"electrons": 2.21, "holes": 0.009}, "r2scan_gap_at_one_k_point_ev": 0.982, "largest_force_left_ev_angstrom": 0.064, "structure_from_learned_potential": {"lattice_angstrom": [[9.567, 5.524, 0.0], [-9.567, 5.524, 0.0], [0.0, 0.0, 47.399]], "sites_fractional": [["Ga", 0.995, 0.498, 0.5899], ["Ga", 0.1712, 0.8434, 0.5916], ["Ga", 0.0057, 0.0077, 0.5902], ["Ga", 0.1743, 0.3528, 0.5961], ["Ga", 0.3355, 0.6831, 0.5925], ["Ga", 0.335, 0.1785, 0.591], ["Ga", 0.5022, 0.5126, 0.5942], ["Ga", 0.6727, 0.8388, 0.5917], ["Ga", 0.5058, 0.0118, 0.5919], ["Ga", 0.6639, 0.3362, 0.5861], ["Ga", 0.8349, 0.6684, 0.5899], ["Ga", 0.8385, 0.1702, 0.5954], ["N", 0.1608, 0.6704, 0.5785], ["N", 0.338, 0.0099, 0.5777], ["N", 0.1692, 0.1804, 0.5791], ["N", 0.3376, 0.5146, 0.5793], ["N", 0.5079, 0.8452, 0.5788], ["N", 0.5002, 0.3452, 0.5776], ["N", 0.6687, 0.6711, 0.5784], ["N", 0.8371, 0.0056, 0.5785], ["N", 0.6742, 0.1723, 0.5784], ["N", 0.8327, 0.5012, 0.5758], ["N", 0.0026, 0.838, 0.5784], ["N", 0.003, 0.3347, 0.5792], ["Ga", 0.166, 0.667, 0.5372], ["Ga", 0.3342, 0.0013, 0.5369], ["Ga", 0.1672, 0.1696, 0.5376], ["Ga", 0.3334, 0.5012, 0.5381], ["Ga", 0.501, 0.8345, 0.5374], ["Ga", 0.4989, 0.3353, 0.5365], ["Ga", 0.6658, 0.6663, 0.5372], ["Ga", 0.8335, 0.0009, 0.5373], ["Ga", 0.6683, 0.1659, 0.5369], ["Ga", 0.8342, 0.5005, 0.5355], ["Ga", 0.0008, 0.8339, 0.5369], ["Ga", 0.0007, 0.3322, 0.5379], ["N", 0.0, 0.5, 0.5236], ["N", 0.1667, 0.8333, 0.5236], ["N", 0.0, 0.0, 0.5236], ["N", 0.1667, 0.3333, 0.5236], ["N", 0.3333, 0.6667, 0.5236], ["N", 0.3333, 0.1667, 0.5236], ["N", 0.5, 0.5, 0.5236], ["N", 0.6667, 0.8333, 0.5236], ["N", 0.5, 0.0, 0.5236], ["N", 0.6667, 0.3333, 0.5236], ["N", 0.8333, 0.6667, 0.5236], ["N", 0.8333, 0.1667, 0.5236], ["Ga", 0.0, 0.5, 0.4824], ["Ga", 0.1667, 0.8333, 0.4824], ["Ga", 0.0, 0.0, 0.4824], ["Ga", 0.1667, 0.3333, 0.4824], ["Ga", 0.3333, 0.6667, 0.4824], ["Ga", 0.3333, 0.1667, 0.4824], ["Ga", 0.5, 0.5, 0.4824], ["Ga", 0.6667, 0.8333, 0.4824], ["Ga", 0.5, 0.0, 0.4824], ["Ga", 0.6667, 0.3333, 0.4824], ["Ga", 0.8333, 0.6667, 0.4824], ["Ga", 0.8333, 0.1667, 0.4824], ["N", 0.1667, 0.6667, 0.4688], ["N", 0.3333, 1.0, 0.4688], ["N", 0.1667, 0.1667, 0.4688], ["N", 0.3333, 0.5, 0.4688], ["N", 0.5, 0.8333, 0.4688], ["N", 0.5, 0.3333, 0.4688], ["N", 0.6667, 0.6667, 0.4688], ["N", 0.8333, 1.0, 0.4688], ["N", 0.6667, 0.1667, 0.4688], ["N", 0.8333, 0.5, 0.4688], ["N", 0.0, 0.8333, 0.4688], ["N", 1.0, 0.3333, 0.4688], ["Ga", 0.1667, 0.6667, 0.4276], ["Ga", 0.3333, 1.0, 0.4276], ["Ga", 0.1667, 0.1667, 0.4276], ["Ga", 0.3333, 0.5, 0.4276], ["Ga", 0.5, 0.8333, 0.4276], ["Ga", 0.5, 0.3333, 0.4276], ["Ga", 0.6667, 0.6667, 0.4276], ["Ga", 0.8333, 1.0, 0.4276], ["Ga", 0.6667, 0.1667, 0.4276], ["Ga", 0.8333, 0.5, 0.4276], ["Ga", 0.0, 0.8333, 0.4276], ["Ga", 1.0, 0.3333, 0.4276], ["N", 0.0, 0.5, 0.4141], ["N", 0.1667, 0.8333, 0.4141], ["N", 0.0, 0.0, 0.4141], ["N", 0.1667, 0.3333, 0.4141], ["N", 0.3333, 0.6667, 0.4141], ["N", 0.3333, 0.1667, 0.4141], ["N", 0.5, 0.5, 0.4141], ["N", 0.6667, 0.8333, 0.4141], ["N", 0.5, 0.0, 0.4141], ["N", 0.6667, 0.3333, 0.4141], ["N", 0.8333, 0.6667, 0.4141], ["N", 0.8333, 0.1667, 0.4141], ["Ga", 0.0, 0.5, 0.3728], ["Ga", 0.1667, 0.8333, 0.3728], ["Ga", 0.0, 0.0, 0.3728], ["Ga", 0.1667, 0.3333, 0.3728], ["Ga", 0.3333, 0.6667, 0.3728], ["Ga", 0.3333, 0.1667, 0.3728], ["Ga", 0.5, 0.5, 0.3728], ["Ga", 0.6667, 0.8333, 0.3728], ["Ga", 0.5, 0.0, 0.3728], ["Ga", 0.6667, 0.3333, 0.3728], ["Ga", 0.8333, 0.6667, 0.3728], ["Ga", 0.8333, 0.1667, 0.3728], ["N", 0.1667, 0.6667, 0.3593], ["N", 0.3333, 1.0, 0.3593], ["N", 0.1667, 0.1667, 0.3593], ["N", 0.3333, 0.5, 0.3593], ["N", 0.5, 0.8333, 0.3593], ["N", 0.5, 0.3333, 0.3593], ["N", 0.6667, 0.6667, 0.3593], ["N", 0.8333, 1.0, 0.3593], ["N", 0.6667, 0.1667, 0.3593], ["N", 0.8333, 0.5, 0.3593], ["N", 0.0, 0.8333, 0.3593], ["N", 1.0, 0.3333, 0.3593], ["H", 0.3333, 1.0, 0.3377], ["H", 0.1667, 0.1667, 0.3377], ["H", 0.3333, 0.5, 0.3377], ["H", 0.5, 0.8333, 0.3377], ["H", 0.6667, 0.6667, 0.3377], ["H", 0.6667, 0.1667, 0.3377], ["H", 0.8333, 0.5, 0.3377], ["H", 0.0, 0.8333, 0.3377], ["H", 1.0, 0.3333, 0.3377], ["Ga", 0.0141, 0.5002, 0.0012], ["Ga", 0.1702, 0.8253, 0.9991], ["Ga", 0.9865, 0.9725, 0.0007], ["Ga", 0.1729, 0.3221, 0.9993], ["Ga", 0.333, 0.6586, 0.0057], ["Ga", 0.3274, 0.158, 0.9999], ["Ga", 0.5226, 0.4962, 0.9988], ["Ga", 0.6653, 0.8321, 0.9975], ["Ga", 0.5008, 0.9991, 0.0021], ["Ga", 0.6702, 0.3497, 0.9991], ["Ga", 0.8297, 0.6643, 0.9967], ["Ga", 0.8439, 0.1753, 0.0008], ["N", 0.1736, 0.6664, 0.016], ["N", 0.3342, 0.9956, 0.0136], ["N", 0.1569, 0.1505, 0.0133], ["N", 0.344, 0.4939, 0.0108], ["N", 0.5003, 0.8307, 0.0135], ["N", 0.4933, 0.3224, 0.0148], ["N", 0.6688, 0.6716, 0.0137], ["N", 0.8314, 0.0002, 0.0121], ["N", 0.671, 0.173, 0.0108], ["N", 0.8468, 0.5023, 0.0131], ["N", 0.0065, 0.8212, 0.0149], ["N", 0.0117, 0.3325, 0.0147], ["Ga", 0.1662, 0.6674, 0.0562], ["Ga", 0.3322, 0.9992, 0.0547], ["Ga", 0.1651, 0.164, 0.0545], ["Ga", 0.335, 0.4974, 0.0546], ["Ga", 0.5016, 0.8338, 0.0553], ["Ga", 0.4989, 0.3316, 0.0552], ["Ga", 0.6676, 0.6677, 0.0544], ["Ga", 0.8334, 0.9999, 0.0542], ["Ga", 0.6679, 0.1692, 0.0542], ["Ga", 0.8357, 0.5016, 0.0542], ["Ga", 0.0007, 0.8311, 0.055], ["Ga", 0.0018, 0.3337, 0.0553], ["N", 0.0, 0.5, 0.0683], ["N", 0.1667, 0.8333, 0.0683], ["N", 0.0, 0.0, 0.0683], ["N", 0.1667, 0.3333, 0.0683], ["N", 0.3333, 0.6667, 0.0683], ["N", 0.3333, 0.1667, 0.0683], ["N", 0.5, 0.5, 0.0683], ["N", 0.6667, 0.8333, 0.0683], ["N", 0.5, 0.0, 0.0683], ["N", 0.6667, 0.3333, 0.0683], ["N", 0.8333, 0.6667, 0.0683], ["N", 0.8333, 0.1667, 0.0683], ["Ga", 0.0, 0.5, 0.1096], ["Ga", 0.1667, 0.8333, 0.1096], ["Ga", 0.0, 0.0, 0.1096], ["Ga", 0.1667, 0.3333, 0.1096], ["Ga", 0.3333, 0.6667, 0.1096], ["Ga", 0.3333, 0.1667, 0.1096], ["Ga", 0.5, 0.5, 0.1096], ["Ga", 0.6667, 0.8333, 0.1096], ["Ga", 0.5, 0.0, 0.1096], ["Ga", 0.6667, 0.3333, 0.1096], ["Ga", 0.8333, 0.6667, 0.1096], ["Ga", 0.8333, 0.1667, 0.1096], ["N", 0.1667, 0.6667, 0.1231], ["N", 0.3333, 1.0, 0.1231], ["N", 0.1667, 0.1667, 0.1231], ["N", 0.3333, 0.5, 0.1231], ["N", 0.5, 0.8333, 0.1231], ["N", 0.5, 0.3333, 0.1231], ["N", 0.6667, 0.6667, 0.1231], ["N", 0.8333, 1.0, 0.1231], ["N", 0.6667, 0.1667, 0.1231], ["N", 0.8333, 0.5, 0.1231], ["N", 0.0, 0.8333, 0.1231], ["N", 1.0, 0.3333, 0.1231], ["Ga", 0.1667, 0.6667, 0.1644], ["Ga", 0.3333, 1.0, 0.1644], ["Ga", 0.1667, 0.1667, 0.1644], ["Ga", 0.3333, 0.5, 0.1644], ["Ga", 0.5, 0.8333, 0.1644], ["Ga", 0.5, 0.3333, 0.1644], ["Ga", 0.6667, 0.6667, 0.1644], ["Ga", 0.8333, 1.0, 0.1644], ["Ga", 0.6667, 0.1667, 0.1644], ["Ga", 0.8333, 0.5, 0.1644], ["Ga", 0.0, 0.8333, 0.1644], ["Ga", 1.0, 0.3333, 0.1644], ["N", 0.0, 0.5, 0.1779], ["N", 0.1667, 0.8333, 0.1779], ["N", 0.0, 0.0, 0.1779], ["N", 0.1667, 0.3333, 0.1779], ["N", 0.3333, 0.6667, 0.1779], ["N", 0.3333, 0.1667, 0.1779], ["N", 0.5, 0.5, 0.1779], ["N", 0.6667, 0.8333, 0.1779], ["N", 0.5, 0.0, 0.1779], ["N", 0.6667, 0.3333, 0.1779], ["N", 0.8333, 0.6667, 0.1779], ["N", 0.8333, 0.1667, 0.1779], ["Ga", 0.0, 0.5, 0.2192], ["Ga", 0.1667, 0.8333, 0.2192], ["Ga", 0.0, 0.0, 0.2192], ["Ga", 0.1667, 0.3333, 0.2192], ["Ga", 0.3333, 0.6667, 0.2192], ["Ga", 0.3333, 0.1667, 0.2192], ["Ga", 0.5, 0.5, 0.2192], ["Ga", 0.6667, 0.8333, 0.2192], ["Ga", 0.5, 0.0, 0.2192], ["Ga", 0.6667, 0.3333, 0.2192], ["Ga", 0.8333, 0.6667, 0.2192], ["Ga", 0.8333, 0.1667, 0.2192], ["N", 0.1667, 0.6667, 0.2327], ["N", 0.3333, 1.0, 0.2327], ["N", 0.1667, 0.1667, 0.2327], ["N", 0.3333, 0.5, 0.2327], ["N", 0.5, 0.8333, 0.2327], ["N", 0.5, 0.3333, 0.2327], ["N", 0.6667, 0.6667, 0.2327], ["N", 0.8333, 1.0, 0.2327], ["N", 0.6667, 0.1667, 0.2327], ["N", 0.8333, 0.5, 0.2327], ["N", 0.0, 0.8333, 0.2327], ["N", 1.0, 0.3333, 0.2327], ["H", 0.3333, 1.0, 0.2542], ["H", 0.1667, 0.1667, 0.2542], ["H", 0.3333, 0.5, 0.2542], ["H", 0.5, 0.8333, 0.2542], ["H", 0.6667, 0.6667, 0.2542], ["H", 0.6667, 0.1667, 0.2542], ["H", 0.8333, 0.5, 0.2542], ["H", 0.0, 0.8333, 0.2542], ["H", 1.0, 0.3333, 0.2542], ["O", 0.1006, 0.8992, 0.9069], ["Al", 0.3332, 0.3559, 0.6526], ["Al", 0.9378, 0.4697, 0.7568], ["Al", 0.4025, 0.5342, 0.7071], ["O", 0.1548, 0.5906, 0.8765], ["N", 0.0151, 0.2705, 0.6926], ["Si", 0.2278, 0.2027, 0.9405], ["Al", 0.837, 0.3576, 0.8049], ["Al", 0.9714, 0.5827, 0.6893], ["N", 0.5064, 0.0565, 0.7644], ["O", 0.5002, 0.6181, 0.7403], ["N", 0.851, 0.8296, 0.7393], ["N", 0.3477, 0.2012, 0.6314], ["N", 0.2363, 0.5119, 0.7249], ["Al", 0.9893, 0.7684, 0.7395], ["Al", 0.4595, 0.2691, 0.707], ["Al", 0.6653, 0.079, 0.657], ["O", 0.8687, 0.9264, 0.9148], ["N", 0.6464, 0.8446, 0.9567], ["Al", 0.3283, 0.9889, 0.9463], ["Si", 0.6678, 0.4656, 0.9357], ["O", 0.0035, 0.9751, 0.862], ["Al", 0.5805, 0.6991, 0.6561], ["N", 0.4966, 0.9163, 0.8252], ["N", 0.793, 0.4755, 0.6736], ["N", 0.1651, 0.2962, 0.9579], ["Si", 0.3388, 0.8809, 0.644], ["N", 0.4127, 0.5389, 0.8743], ["Al", 0.6677, 0.7311, 0.7577], ["Al", 0.3256, 0.6312, 0.8914], ["N", 0.1996, 0.1654, 0.9065], ["Al", 0.5025, 0.4326, 0.7895], ["Si", 0.5764, 0.2199, 0.7789], ["Al", 0.9576, 0.7259, 0.9072], ["O", 0.4654, 0.7927, 0.8782], ["Al", 0.0257, 0.0135, 0.8985], ["Al", 0.2519, 0.9445, 0.7023], ["N", 0.4701, 0.8408, 0.7272], ["N", 0.6649, 0.4871, 0.9719], ["Si", 0.1632, 0.6601, 0.9438], ["O", 0.883, 0.8294, 0.9712], ["O", 0.1847, 0.1931, 0.6696], ["O", 0.5702, 0.0945, 0.867], ["N", 0.7739, 0.0655, 0.7439], ["Al", 0.1725, 0.0424, 0.6483], ["O", 0.4905, 0.2994, 0.7679], ["N", 0.3215, 0.6781, 0.7841], ["Al", 0.3578, 0.4898, 0.8357], ["O", 0.9225, 0.432, 0.6277], ["N", 0.4999, 0.0438, 0.6335], ["O", 0.1359, 0.9561, 0.6804], ["Si", 0.5871, 0.9666, 0.7497], ["N", 0.9566, 0.0556, 0.7855], ["Si", 0.0628, 0.1423, 0.6934], ["Al", 0.7545, 0.3413, 0.7021], ["N", 0.9327, 0.8068, 0.8164], ["Al", 0.7946, 0.0516, 0.7864], ["O", 0.7882, 0.6451, 0.9258], ["Si", 0.8968, 0.8169, 0.8506], ["Si", 0.1741, 0.5736, 0.8046], ["O", 0.8273, 0.6149, 0.6266], ["Si", 0.4847, 0.2889, 0.8397], ["Al", 0.5609, 0.72, 0.8596], ["O", 0.2105, 0.904, 0.6305], ["N", 0.7189, 0.1768, 0.6892], ["O", 0.4878, 0.9814, 0.9612], ["Al", 0.6469, 0.5119, 0.6884], ["O", 0.0812, 0.1171, 0.7264], ["N", 0.3016, 0.1313, 0.9604], ["O", 0.6019, 0.9092, 0.672], ["O", 0.0282, 0.6139, 0.9184], ["O", 0.4894, 0.5273, 0.6339], ["O", 0.9545, 0.7211, 0.7032], ["Al", 0.6113, 0.1031, 0.8296], ["N", 0.6927, 0.6887, 0.6826], ["Si", 0.4759, 0.7894, 0.8027], ["N", 0.8959, 0.0005, 0.6849], ["O", 0.8311, 0.5007, 0.8215], ["O", 0.3978, 0.0514, 0.9117], ["N", 0.5658, 0.2294, 0.8159], ["Al", 0.048, 0.9735, 0.7987], ["N", 0.6166, 0.8661, 0.7783], ["N", 0.9335, 0.6928, 0.8682], ["N", 0.6427, 0.4028, 0.7197], ["O", 0.8905, 0.2422, 0.9621], ["Al", 0.7839, 0.8104, 0.9409], ["O", 0.7344, 0.7697, 0.8588], ["O", 0.203, 0.4745, 0.8251], ["O", 0.0119, 0.0012, 0.6297], ["Al", 0.0011, 0.3337, 0.6523], ["N", 0.9449, 0.4495, 0.7194], ["Si", 0.457, 0.8233, 0.691], ["O", 0.5023, 0.2116, 0.6756], ["N", 0.0915, 0.526, 0.6737], ["Al", 0.8473, 0.6421, 0.7975], ["O", 0.5212, 0.4424, 0.9222], ["Al", 0.7944, 0.5038, 0.8583], ["Al", 0.3104, 0.0126, 0.7567], ["Al", 0.4854, 0.4309, 0.8867], ["Al", 0.8279, 0.1223, 0.7056], ["Si", 0.8025, 0.4696, 0.639], ["Al", 0.2569, 0.5855, 0.6535], ["Al", 0.8083, 0.2533, 0.9295], ["O", 0.3654, 0.1744, 0.8614], ["Si", 0.056, 0.3579, 0.9489], ["Al", 0.1149, 0.7207, 0.8556], ["N", 0.6948, 0.3319, 0.9245], ["N", 0.1993, 0.8112, 0.9594], ["Si", 0.0113, 0.4826, 0.895], ["O", 0.4894, 0.6731, 0.8245], ["N", 0.3262, 0.7356, 0.6295], ["O", 0.2895, 0.6625, 0.9255], ["N", 0.8414, 0.1474, 0.6362], ["Al", 0.3591, 0.6642, 0.7464], ["O", 0.2036, 0.0092, 0.7838], ["O", 0.6457, 0.3302, 0.6279], ["Al", 0.2657, 0.041, 0.887], ["O", 0.1783, 0.8615, 0.7363], ["Si", 0.0883, 0.4406, 0.7057], ["O", 0.7799, 0.172, 0.8119], ["O", 0.351, 0.1056, 0.7229], ["N", 0.3394, 0.8734, 0.68], ["N", 0.1879, 0.3983, 0.6365], ["N", 0.912, 0.6181, 0.7627], ["O", 0.7037, 0.8352, 0.6308], ["Al", 0.9343, 0.0195, 0.7479], ["Al", 0.5799, 0.1607, 0.9026], ["N", 0.9966, 0.3524, 0.9154], ["O", 0.8826, 0.4248, 0.8738], ["Si", 0.6064, 0.9597, 0.9437], ["N", 0.4128, 0.3746, 0.8217], ["N", 0.7498, 0.3414, 0.7707], ["N", 0.6661, 0.5851, 0.7797], ["N", 0.0986, 0.5148, 0.965], ["Si", 0.4929, 0.1965, 0.6425], ["Al", 0.8517, 0.8171, 0.6984], ["Al", 0.7112, 0.4791, 0.7541], ["N", 0.414, 0.6558, 0.6782], ["Al", 0.4328, 0.9153, 0.8605], ["O", 0.2608, 0.8847, 0.8662], ["O", 0.0202, 0.4544, 0.7884], ["N", 0.4358, 0.4068, 0.6885], ["Al", 0.8579, 0.9884, 0.6459], ["N", 0.6052, 0.4089, 0.8638], ["N", 0.6753, 0.0766, 0.919], ["O", 0.1347, 0.6736, 0.8224]]}, "structure_after_r2scan": {"lattice_angstrom": [[9.567, 5.524, 0.0], [-9.567, 5.524, 0.0], [0.0, 0.0, 47.399]], "sites_fractional": [["Ga", 0.9893, 0.4944, 0.5903], ["Ga", 0.1663, 0.8396, 0.5916], ["Ga", 0.0001, 0.0041, 0.5903], ["Ga", 0.1689, 0.3496, 0.5963], ["Ga", 0.3303, 0.679, 0.5927], ["Ga", 0.3296, 0.1745, 0.5911], ["Ga", 0.4971, 0.5092, 0.5946], ["Ga", 0.6676, 0.8349, 0.5918], ["Ga", 0.5002, 0.0081, 0.5922], ["Ga", 0.6592, 0.3331, 0.5865], ["Ga", 0.83, 0.6647, 0.5902], ["Ga", 0.8326, 0.1663, 0.5956], ["N", 0.1557, 0.6669, 0.5785], ["N", 0.3333, 0.0065, 0.5777], ["N", 0.1643, 0.1768, 0.5791], ["N", 0.3329, 0.5111, 0.5794], ["N", 0.5031, 0.8419, 0.5789], ["N", 0.4955, 0.3419, 0.5778], ["N", 0.6642, 0.6677, 0.5785], ["N", 0.8322, 0.0022, 0.5785], ["N", 0.6688, 0.169, 0.5785], ["N", 0.828, 0.4979, 0.5758], ["N", 0.9981, 0.8347, 0.5785], ["N", 0.9979, 0.3316, 0.5793], ["Ga", 0.1652, 0.6665, 0.5373], ["Ga", 0.3338, 0.001, 0.537], ["Ga", 0.1665, 0.1693, 0.5378], ["Ga", 0.3329, 0.5009, 0.5383], ["Ga", 0.5005, 0.8343, 0.5376], ["Ga", 0.4983, 0.3352, 0.5368], ["Ga", 0.6652, 0.666, 0.5374], ["Ga", 0.8328, 0.0006, 0.5375], ["Ga", 0.6678, 0.1656, 0.5372], ["Ga", 0.8337, 0.5002, 0.5357], ["Ga", 0.0002, 0.8334, 0.5371], ["Ga", 0.0002, 0.3319, 0.5381], ["N", 0.0, 0.5, 0.5236], ["N", 0.1667, 0.8333, 0.5236], ["N", 0.0, 0.0, 0.5236], ["N", 0.1667, 0.3333, 0.5236], ["N", 0.3333, 0.6667, 0.5236], ["N", 0.3333, 0.1667, 0.5236], ["N", 0.5, 0.5, 0.5236], ["N", 0.6667, 0.8333, 0.5236], ["N", 0.5, 0.0, 0.5236], ["N", 0.6667, 0.3333, 0.5236], ["N", 0.8333, 0.6667, 0.5236], ["N", 0.8333, 0.1667, 0.5236], ["Ga", 0.0, 0.5, 0.4824], ["Ga", 0.1667, 0.8333, 0.4824], ["Ga", 0.0, 0.0, 0.4824], ["Ga", 0.1667, 0.3333, 0.4824], ["Ga", 0.3333, 0.6667, 0.4824], ["Ga", 0.3333, 0.1667, 0.4824], ["Ga", 0.5, 0.5, 0.4824], ["Ga", 0.6667, 0.8333, 0.4824], ["Ga", 0.5, 0.0, 0.4824], ["Ga", 0.6667, 0.3333, 0.4824], ["Ga", 0.8333, 0.6667, 0.4824], ["Ga", 0.8333, 0.1667, 0.4824], ["N", 0.1667, 0.6667, 0.4688], ["N", 0.3333, 1.0, 0.4688], ["N", 0.1667, 0.1667, 0.4688], ["N", 0.3333, 0.5, 0.4688], ["N", 0.5, 0.8333, 0.4688], ["N", 0.5, 0.3333, 0.4688], ["N", 0.6667, 0.6667, 0.4688], ["N", 0.8333, 1.0, 0.4688], ["N", 0.6667, 0.1667, 0.4688], ["N", 0.8333, 0.5, 0.4688], ["N", 0.0, 0.8333, 0.4688], ["N", 1.0, 0.3333, 0.4688], ["Ga", 0.1667, 0.6667, 0.4276], ["Ga", 0.3333, 1.0, 0.4276], ["Ga", 0.1667, 0.1667, 0.4276], ["Ga", 0.3333, 0.5, 0.4276], ["Ga", 0.5, 0.8333, 0.4276], ["Ga", 0.5, 0.3333, 0.4276], ["Ga", 0.6667, 0.6667, 0.4276], ["Ga", 0.8333, 1.0, 0.4276], ["Ga", 0.6667, 0.1667, 0.4276], ["Ga", 0.8333, 0.5, 0.4276], ["Ga", 0.0, 0.8333, 0.4276], ["Ga", 1.0, 0.3333, 0.4276], ["N", 0.0, 0.5, 0.4141], ["N", 0.1667, 0.8333, 0.4141], ["N", 0.0, 0.0, 0.4141], ["N", 0.1667, 0.3333, 0.4141], ["N", 0.3333, 0.6667, 0.4141], ["N", 0.3333, 0.1667, 0.4141], ["N", 0.5, 0.5, 0.4141], ["N", 0.6667, 0.8333, 0.4141], ["N", 0.5, 0.0, 0.4141], ["N", 0.6667, 0.3333, 0.4141], ["N", 0.8333, 0.6667, 0.4141], ["N", 0.8333, 0.1667, 0.4141], ["Ga", 0.0, 0.5, 0.3728], ["Ga", 0.1667, 0.8333, 0.3728], ["Ga", 0.0, 0.0, 0.3728], ["Ga", 0.1667, 0.3333, 0.3728], ["Ga", 0.3333, 0.6667, 0.3728], ["Ga", 0.3333, 0.1667, 0.3728], ["Ga", 0.5, 0.5, 0.3728], ["Ga", 0.6667, 0.8333, 0.3728], ["Ga", 0.5, 0.0, 0.3728], ["Ga", 0.6667, 0.3333, 0.3728], ["Ga", 0.8333, 0.6667, 0.3728], ["Ga", 0.8333, 0.1667, 0.3728], ["N", 0.1667, 0.6667, 0.3593], ["N", 0.3333, 1.0, 0.3593], ["N", 0.1667, 0.1667, 0.3593], ["N", 0.3333, 0.5, 0.3593], ["N", 0.5, 0.8333, 0.3593], ["N", 0.5, 0.3333, 0.3593], ["N", 0.6667, 0.6667, 0.3593], ["N", 0.8333, 1.0, 0.3593], ["N", 0.6667, 0.1667, 0.3593], ["N", 0.8333, 0.5, 0.3593], ["N", 0.0, 0.8333, 0.3593], ["N", 1.0, 0.3333, 0.3593], ["H", 0.3333, 1.0, 0.3377], ["H", 0.1667, 0.1667, 0.3377], ["H", 0.3333, 0.5, 0.3377], ["H", 0.5, 0.8333, 0.3377], ["H", 0.6667, 0.6667, 0.3377], ["H", 0.6667, 0.1667, 0.3377], ["H", 0.8333, 0.5, 0.3377], ["H", 0.0, 0.8333, 0.3377], ["H", 1.0, 0.3333, 0.3377], ["Ga", 0.012, 0.4986, 0.0013], ["Ga", 0.168, 0.8233, 0.9989], ["Ga", 0.9852, 0.9722, 0.0004], ["Ga", 0.1705, 0.3205, 0.9991], ["Ga", 0.3321, 0.6584, 0.005], ["Ga", 0.3258, 0.1572, 0.9998], ["Ga", 0.5213, 0.4958, 0.9987], ["Ga", 0.6634, 0.8317, 0.9976], ["Ga", 0.4988, 0.9982, 0.002], ["Ga", 0.669, 0.3499, 0.9988], ["Ga", 0.8272, 0.6641, 0.9966], ["Ga", 0.8415, 0.1739, 0.0008], ["N", 0.1724, 0.6649, 0.0159], ["N", 0.3323, 0.9943, 0.0136], ["N", 0.156, 0.1501, 0.0134], ["N", 0.3424, 0.4932, 0.0106], ["N", 0.4988, 0.8304, 0.0136], ["N", 0.4923, 0.3218, 0.0147], ["N", 0.6674, 0.6713, 0.0138], ["N", 0.8301, 0.9995, 0.0122], ["N", 0.6692, 0.1724, 0.0108], ["N", 0.8454, 0.502, 0.0132], ["N", 0.005, 0.8209, 0.0148], ["N", 0.0101, 0.3311, 0.0148], ["Ga", 0.1662, 0.6674, 0.056], ["Ga", 0.3319, 0.9991, 0.0546], ["Ga", 0.1648, 0.1639, 0.0544], ["Ga", 0.3349, 0.4975, 0.0543], ["Ga", 0.5012, 0.8335, 0.0552], ["Ga", 0.4986, 0.3315, 0.055], ["Ga", 0.6675, 0.6678, 0.0544], ["Ga", 0.8332, 0.9998, 0.0542], ["Ga", 0.6675, 0.1691, 0.054], ["Ga", 0.8355, 0.5017, 0.0542], ["Ga", 0.0006, 0.8311, 0.0548], ["Ga", 0.0017, 0.3335, 0.0552], ["N", 0.0, 0.5, 0.0683], ["N", 0.1667, 0.8333, 0.0683], ["N", 0.0, 0.0, 0.0683], ["N", 0.1667, 0.3333, 0.0683], ["N", 0.3333, 0.6667, 0.0683], ["N", 0.3333, 0.1667, 0.0683], ["N", 0.5, 0.5, 0.0683], ["N", 0.6667, 0.8333, 0.0683], ["N", 0.5, 0.0, 0.0683], ["N", 0.6667, 0.3333, 0.0683], ["N", 0.8333, 0.6667, 0.0683], ["N", 0.8333, 0.1667, 0.0683], ["Ga", 0.0, 0.5, 0.1096], ["Ga", 0.1667, 0.8333, 0.1096], ["Ga", 0.0, 0.0, 0.1096], ["Ga", 0.1667, 0.3333, 0.1096], ["Ga", 0.3333, 0.6667, 0.1096], ["Ga", 0.3333, 0.1667, 0.1096], ["Ga", 0.5, 0.5, 0.1096], ["Ga", 0.6667, 0.8333, 0.1096], ["Ga", 0.5, 0.0, 0.1096], ["Ga", 0.6667, 0.3333, 0.1096], ["Ga", 0.8333, 0.6667, 0.1096], ["Ga", 0.8333, 0.1667, 0.1096], ["N", 0.1667, 0.6667, 0.1231], ["N", 0.3333, 1.0, 0.1231], ["N", 0.1667, 0.1667, 0.1231], ["N", 0.3333, 0.5, 0.1231], ["N", 0.5, 0.8333, 0.1231], ["N", 0.5, 0.3333, 0.1231], ["N", 0.6667, 0.6667, 0.1231], ["N", 0.8333, 1.0, 0.1231], ["N", 0.6667, 0.1667, 0.1231], ["N", 0.8333, 0.5, 0.1231], ["N", 0.0, 0.8333, 0.1231], ["N", 1.0, 0.3333, 0.1231], ["Ga", 0.1667, 0.6667, 0.1644], ["Ga", 0.3333, 1.0, 0.1644], ["Ga", 0.1667, 0.1667, 0.1644], ["Ga", 0.3333, 0.5, 0.1644], ["Ga", 0.5, 0.8333, 0.1644], ["Ga", 0.5, 0.3333, 0.1644], ["Ga", 0.6667, 0.6667, 0.1644], ["Ga", 0.8333, 1.0, 0.1644], ["Ga", 0.6667, 0.1667, 0.1644], ["Ga", 0.8333, 0.5, 0.1644], ["Ga", 0.0, 0.8333, 0.1644], ["Ga", 1.0, 0.3333, 0.1644], ["N", 0.0, 0.5, 0.1779], ["N", 0.1667, 0.8333, 0.1779], ["N", 0.0, 0.0, 0.1779], ["N", 0.1667, 0.3333, 0.1779], ["N", 0.3333, 0.6667, 0.1779], ["N", 0.3333, 0.1667, 0.1779], ["N", 0.5, 0.5, 0.1779], ["N", 0.6667, 0.8333, 0.1779], ["N", 0.5, 0.0, 0.1779], ["N", 0.6667, 0.3333, 0.1779], ["N", 0.8333, 0.6667, 0.1779], ["N", 0.8333, 0.1667, 0.1779], ["Ga", 0.0, 0.5, 0.2192], ["Ga", 0.1667, 0.8333, 0.2192], ["Ga", 0.0, 0.0, 0.2192], ["Ga", 0.1667, 0.3333, 0.2192], ["Ga", 0.3333, 0.6667, 0.2192], ["Ga", 0.3333, 0.1667, 0.2192], ["Ga", 0.5, 0.5, 0.2192], ["Ga", 0.6667, 0.8333, 0.2192], ["Ga", 0.5, 0.0, 0.2192], ["Ga", 0.6667, 0.3333, 0.2192], ["Ga", 0.8333, 0.6667, 0.2192], ["Ga", 0.8333, 0.1667, 0.2192], ["N", 0.1667, 0.6667, 0.2327], ["N", 0.3333, 1.0, 0.2327], ["N", 0.1667, 0.1667, 0.2327], ["N", 0.3333, 0.5, 0.2327], ["N", 0.5, 0.8333, 0.2327], ["N", 0.5, 0.3333, 0.2327], ["N", 0.6667, 0.6667, 0.2327], ["N", 0.8333, 1.0, 0.2327], ["N", 0.6667, 0.1667, 0.2327], ["N", 0.8333, 0.5, 0.2327], ["N", 0.0, 0.8333, 0.2327], ["N", 1.0, 0.3333, 0.2327], ["H", 0.3333, 1.0, 0.2542], ["H", 0.1667, 0.1667, 0.2542], ["H", 0.3333, 0.5, 0.2542], ["H", 0.5, 0.8333, 0.2542], ["H", 0.6667, 0.6667, 0.2542], ["H", 0.6667, 0.1667, 0.2542], ["H", 0.8333, 0.5, 0.2542], ["H", 0.0, 0.8333, 0.2542], ["H", 1.0, 0.3333, 0.2542], ["O", 0.0873, 0.8919, 0.9069], ["Al", 0.3218, 0.3493, 0.6531], ["Al", 0.9224, 0.4587, 0.7572], ["Al", 0.3894, 0.5249, 0.7075], ["O", 0.1455, 0.5811, 0.8766], ["N", 0.0033, 0.2619, 0.6929], ["Si", 0.2184, 0.195, 0.9404], ["Al", 0.8211, 0.3451, 0.8051], ["Al", 0.9585, 0.5733, 0.6899], ["N", 0.4922, 0.046, 0.7645], ["O", 0.4869, 0.6083, 0.7406], ["N", 0.8372, 0.8192, 0.7396], ["N", 0.3381, 0.1955, 0.6315], ["N", 0.224, 0.5024, 0.7252], ["Al", 0.9753, 0.7573, 0.7399], ["Al", 0.4459, 0.2601, 0.7073], ["Al", 0.654, 0.0703, 0.6575], ["O", 0.8637, 0.9369, 0.9163], ["N", 0.6402, 0.8418, 0.957], ["Al", 0.3228, 0.9849, 0.9463], ["Si", 0.6638, 0.4651, 0.9359], ["O", 0.9885, 0.9634, 0.8622], ["Al", 0.5694, 0.6946, 0.6567], ["N", 0.4826, 0.9043, 0.8258], ["N", 0.781, 0.4667, 0.6739], ["N", 0.1584, 0.2911, 0.958], ["Si", 0.3288, 0.8744, 0.6443], ["N", 0.402, 0.5312, 0.8744], ["Al", 0.6542, 0.7203, 0.7581], ["Al", 0.3159, 0.623, 0.8915], ["N", 0.1907, 0.1573, 0.9066], ["Al", 0.4889, 0.4214, 0.7901], ["Si", 0.5624, 0.2095, 0.7792], ["Al", 0.95, 0.7178, 0.907], ["O", 0.4566, 0.7853, 0.8789], ["Al", 0.0156, 0.0089, 0.8982], ["Al", 0.2381, 0.9344, 0.7027], ["N", 0.4572, 0.8304, 0.7274], ["N", 0.6642, 0.4882, 0.9721], ["Si", 0.1565, 0.6549, 0.9438], ["O", 0.8804, 0.8299, 0.9712], ["O", 0.1723, 0.1846, 0.6698], ["O", 0.5602, 0.0851, 0.8673], ["N", 0.7604, 0.0539, 0.7441], ["Al", 0.1624, 0.036, 0.6487], ["O", 0.4766, 0.2888, 0.7682], ["N", 0.3077, 0.6675, 0.7843], ["Al", 0.3444, 0.4783, 0.8361], ["O", 0.9127, 0.4259, 0.6277], ["N", 0.4903, 0.0381, 0.6336], ["O", 0.1247, 0.9475, 0.6803], ["Si", 0.5732, 0.9559, 0.75], ["N", 0.9418, 0.0442, 0.786], ["Si", 0.0504, 0.1335, 0.6938], ["Al", 0.7412, 0.3317, 0.7025], ["N", 0.9198, 0.7957, 0.8167], ["Al", 0.7803, 0.0409, 0.7865], ["O", 0.7841, 0.6462, 0.926], ["Si", 0.8834, 0.8048, 0.8508], ["Si", 0.1602, 0.5615, 0.8047], ["O", 0.8177, 0.6079, 0.6266], ["Si", 0.4675, 0.2728, 0.8401], ["Al", 0.5484, 0.7127, 0.8593], ["O", 0.2015, 0.8986, 0.6305], ["N", 0.7066, 0.1675, 0.6896], ["O", 0.4819, 0.9778, 0.9614], ["Al", 0.6345, 0.5039, 0.6886], ["O", 0.0675, 0.1066, 0.7268], ["N", 0.2963, 0.1277, 0.9605], ["O", 0.5873, 0.8981, 0.6717], ["O", 0.0213, 0.6075, 0.9184], ["O", 0.4794, 0.5231, 0.6338], ["O", 0.9423, 0.7123, 0.7035], ["Al", 0.5972, 0.0914, 0.8297], ["N", 0.6813, 0.6805, 0.6826], ["Si", 0.4617, 0.7787, 0.8029], ["N", 0.8834, 0.9921, 0.6852], ["O", 0.8152, 0.488, 0.8218], ["O", 0.3892, 0.0458, 0.9117], ["N", 0.5521, 0.2179, 0.8161], ["Al", 0.0344, 0.9635, 0.7993], ["N", 0.602, 0.8552, 0.7785], ["N", 0.9211, 0.6809, 0.8684], ["N", 0.6289, 0.3933, 0.7198], ["O", 0.8839, 0.2379, 0.9623], ["Al", 0.7814, 0.813, 0.941], ["O", 0.7205, 0.7558, 0.8597], ["O", 0.1899, 0.4631, 0.8252], ["O", 0.0029, 0.996, 0.6297], ["Al", 0.9899, 0.3259, 0.653], ["N", 0.9315, 0.4397, 0.7197], ["Si", 0.4436, 0.8138, 0.6913], ["O", 0.4912, 0.2045, 0.6758], ["N", 0.079, 0.517, 0.6741], ["Al", 0.8332, 0.6308, 0.7977], ["O", 0.5179, 0.4453, 0.9228], ["Al", 0.7803, 0.4895, 0.8586], ["Al", 0.2968, 0.0027, 0.757], ["Al", 0.4831, 0.433, 0.8873], ["Al", 0.8157, 0.1138, 0.7061], ["Si", 0.7932, 0.4635, 0.6394], ["Al", 0.2453, 0.5788, 0.654], ["Al", 0.801, 0.2501, 0.9296], ["O", 0.3462, 0.1513, 0.8599], ["Si", 0.0485, 0.3527, 0.949], ["Al", 0.103, 0.7113, 0.8554], ["N", 0.6888, 0.3302, 0.925], ["N", 0.1935, 0.8068, 0.9592], ["Si", 0.0031, 0.4749, 0.895], ["O", 0.4762, 0.6621, 0.8246], ["N", 0.3163, 0.7292, 0.6297], ["O", 0.2819, 0.6553, 0.9257], ["N", 0.8311, 0.1402, 0.6364], ["Al", 0.3466, 0.6541, 0.7468], ["O", 0.1894, 0.9989, 0.784], ["O", 0.6362, 0.3238, 0.628], ["Al", 0.2541, 0.0288, 0.8869], ["O", 0.1649, 0.8513, 0.7366], ["Si", 0.0754, 0.4318, 0.7062], ["O", 0.7652, 0.1604, 0.812], ["O", 0.3376, 0.0958, 0.723], ["N", 0.3271, 0.8652, 0.6801], ["N", 0.1779, 0.3924, 0.6366], ["N", 0.8975, 0.6071, 0.763], ["O", 0.6948, 0.8296, 0.6309], ["Al", 0.9209, 0.0092, 0.7484], ["Al", 0.5717, 0.1593, 0.9021], ["N", 0.9891, 0.3466, 0.9158], ["O", 0.8727, 0.415, 0.8743], ["Si", 0.6009, 0.9572, 0.9435], ["N", 0.4008, 0.3635, 0.8225], ["N", 0.7356, 0.3304, 0.7709], ["N", 0.6523, 0.5741, 0.7801], ["N", 0.0925, 0.5103, 0.965], ["Si", 0.4829, 0.1905, 0.6428], ["Al", 0.8382, 0.8081, 0.6989], ["Al", 0.6964, 0.4677, 0.7543], ["N", 0.4012, 0.6468, 0.6785], ["Al", 0.4219, 0.9062, 0.8613], ["O", 0.2484, 0.8712, 0.8674], ["O", 0.0061, 0.4432, 0.7887], ["N", 0.423, 0.3984, 0.6887], ["Al", 0.8486, 0.9814, 0.6462], ["N", 0.5896, 0.389, 0.8652], ["N", 0.6674, 0.0752, 0.9191], ["O", 0.1216, 0.662, 0.8225]]}, "definitions": "The barrier for holes is the channel's valence edge less the insulator's, and that for electrons is the insulator's conduction edge less the channel's. By our own rule, the glass's valence edge passes over one filled level for every 20 anions, which in oxides usually puts it 0.2 to 0.7 eV under the highest, and with nitrogen can put it further. Its conduction edge passes over up to as many empty levels that are spread over fewer than ten atoms.", "run_times": ["r²SCAN and HSE06 on the channel's crystal (4 atoms): 11 s on 16 vCPUs (Intel Xeon).", "melt, quench and vibrations of the glass with PET-MAD, 6 runs (130 atoms): 1,244 to 4,023 s each on 4 vCPUs (AMD EPYC, Intel Xeon).", "r²SCAN relaxation of the glass in the DFT code, 6 runs (130 atoms): 96 to 415 s each on 16 vCPUs (AMD EPYC, Intel Xeon).", "levels of the glass in the DFT code, once with HSE06 and twice with dielectric-dependent PBE0, 6 runs (130 atoms): 107 to 414 s each on 16 vCPUs (AMD EPYC, Intel Xeon).", "melt and quench of the insulator on the channel with PET-MAD, 10 runs (314 atoms): 701 to 1,709 s each on 16 vCPUs (AMD EPYC, Intel Xeon).", "r²SCAN relaxation of the stack in the DFT code, 10 runs (404 atoms): 307 to 1,190 s each on 16 vCPUs (AMD EPYC, Intel Xeon)."]}